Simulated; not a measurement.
{"formula": "MgIn2S4", "space_group": "Imma", "property": "the gap and the moments in HISS, a hybrid with two range separations", "method": {"name": "a middle-range hybrid, starting from the crystal as relaxed in r²SCAN", "program": "dft", "run_in": "HISS", "in_general": "HISS has exact exchange only at middle range (Lucero et al., 2012). Spin–orbit coupling and zero-point motion are left out. Allowing for those, in our tests it usually beat HSE06 in main-group semiconductors above 1.5 eV (tetrahedral ones mostly within 0.3), copper and silver halides, and wide-gap ionic crystals, though there it stays too narrow. Narrower gaps were too wide, and transition-metal oxides' by up to 3 eV. The DFT code gives the levels and the moments, and our own scripts find the band edges among them.", "caveats": ["The authors of HISS fitted its three parameters partly to the band gaps of a small set of solids, and this crystal may have been among them.", "The real crystal is a cubic spinel that is mostly inverse, with Mg and In mixed on the octahedral sites. This is an ordered model of the wholly inverse one, in Imma, whose a and b axes lie at 45° to the cube's."]}, "notes": ["The DFT code calculated the crystal as relaxed in r²SCAN, with no atom moved, in HISS, which has exact exchange only at middle range, on PBE: at most 36%, where two electrons are 0.8 Å apart, and none where they meet or are far apart."], "values": {"band_gap_by_HISS_in_eV": 2.47, "excess_of_the_least_direct_gap_over_the_band_gap_by_HISS_in_eV": 0}, "structure": {"cell": {"a": 7.662, "b": 7.579, "c": 10.729}, "sites": [["Mg", "4a", 0, 0, 0], ["In", "4c", 0.25, 0.25, 0.25], ["In", "4e", 0, 0.25, 0.6152], ["S", "8h", 0, 0.0121, 0.2417], ["S", "8i", 0.2283, 0.25, 0.0083]], "relaxed_in": "r²SCAN", "starting_structure": "a guess, made by putting its elements into the structure of NiFe2O4 from the Materials Project"}, "notes_on_the_results": {"notes": ["Band gap (HISS): 2.47 eV, direct, at Γ. r²SCAN's own gap is 1.52 eV, and direct."]}, "run_times": {"this_calculation": ["HISS single point with band energies (14 atoms, 3×3×3 k-mesh, bands at 8 k-points): 92 s on 16 vCPUs (AMD EPYC)."]}}